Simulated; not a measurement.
{"formula": "Y5S4", "space_group": "R-3m", "property": "magnetic ground state among collinear orders", "method": {"name": "r²SCAN", "program": "dft", "known_error": "On metals with no moment on V to Ni or in an f shell in our tests, it told rightly whether a magnet has a net moment or is an antiferromagnet in 4 of 7, gave moments to 7 of 18 that have no magnetic order, and made weak magnets' moments several times too large. Its competing phases and elements may have used any of our builds. Put on one zero, their energies agreed within 0.13 meV per atom in nine of ten, but about one magnetic run in fifty ended in another state."}, "notes": ["The moments are spins alone, and a site's is that within a sphere whose radius is about 0.4 of its atom's shortest bond.", "A label such as Y2 counts that element's sites, in the structure's order.", "The polarisation is averaged over about 0.1 eV."], "caution": "Some of these results are doubtful; see the notes after them.", "structure": {"cell": {"a": 3.855, "c": 47.854}, "sites": [["Y", "3a", 0, 0, 0], ["Y", "6c", 0, 0, 0.1971], ["Y", "6c", 0, 0, 0.4019], ["S", "6c", 0, 0, 0.1018], ["S", "6c", 0, 0, 0.2993]], "relaxed_in": "r²SCAN", "starting_structure": "a calculated one, made by putting other elements into a structure from the Materials Project or the Crystallography Open Database and relaxing it with the learned potential PET-OMat"}, "values": {"magnetic_order": "ferromagnetic", "kind_of_order_is_decided_in_this_method": false, "net_moment_μB_per_formula_unit": 0.82, "magnetisation_T": 0.047, "site_moments_μB": {"Y2": 0.13}, "spin_polarisation_at_fermi_level_percent": 6, "list_of_orders": [{"order": "parallel spins", "energy_meV_per_magnetic_atom": 0}, {"order": "no moments", "energy_meV_per_magnetic_atom": 2.4}]}, "ground_state": {"method": "r²SCAN", "program": "dft", "energy_above_hull_meV_per_atom": 24}, "notes_on_the_results": {"notes": ["By their coarse meshes of k-points, the list's energies can be several meV off.", "The magnetic order is undecided, since a rougher run with opposed spins, which are slight within the atomic spheres, ended near or below parallel spins and wasn't followed up. The values are for the lowest of the other states. DFT often gives a metal weak moments that the real one lacks, so this one's may not be real.", "No state is clearly lower than this one, of those found from six collinear starts. The list's distances and energies, per magnetic atom, are from rougher runs with fewer k-points, on the structure relaxed from parallel spins. With the two compared states relaxed and with the full k-points, the best other state lies 6.2 meV per magnetic atom higher. One rougher run, whose opposed spins are slight within the atomic spheres, ended 0.9 meV per magnetic atom above parallel spins, and isn't counted among the other states. So parallel spins may lead by less or not at all. The atoms that count as magnetic here are 2/5 of the Y."]}}